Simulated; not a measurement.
{"formula": "Co6Ni3Ir", "space_group": "P2_1/m", "property": "orbital make-up of the electronic states", "method": {"name": "r²SCAN, with Löwdin's projections of the states", "program": "our DFT code", "known_error": "In our tests on 61 crystals, our DFT code and VASP agreed within 0.05 eV on a centre and 1 point on a share nine times in ten, but another choice of orbitals often changes a share by 10 to 60% of itself, and typically moves a centre by 0.1 eV, or by 0.3 for an early metal's d and 0.7 for a metal's p."}, "notes": ["Our DFT code projects the states on free atoms' orbitals, made orthogonal by Löwdin's method, and our own script averages over energy, so counts and shares are approximate.", "A shell's centre is the mean energy of the middle 80% of its filled states, over all its element's atoms, and its marks are the means around their 10% and 90% points. Its count includes its share of the bonds, so a formally empty shell has one too.", "Energies are from the Fermi level, and states are counted down to −12 eV. A shell may have gaps between its marks, so its centre is a mean and needn't be a level. Weight in a distant band can pull a mark far out, and the centre too.", "Densities of states are of both spins, and are converged to about 5%, except beside narrow peaks and in dips. Those at the Fermi level are averaged over about 0.1 eV, so beside a steep edge they take in its tail.", "The rest of the states lies in shells that aren't named, such as most elements' outer s, or in no orbital, as between the atoms. Most metals' empty p shells aren't projected on, so their neighbours' counts and shares take in part of that weight.", "These states are calculated without spin–orbit coupling, which would split Ir 5d.", "The remaining notes are on the crystal's structure and ground state.", "r²SCAN puts the magnetic metals Cr, Fe and Co too low in energy beside many of their compounds, so one that has been made can seem unstable, most of all where that element is among its competing phases.", "The magnetic orders were compared without spin–orbit coupling, which is strong on Ir, and can change which is lowest.", "r²SCAN can give a metal moments that are too large, or that the real one lacks, and can choose the wrong order."], "structure": {"cell": {"a": 6.646, "b": 4.057, "c": 8.727, "beta": 109.65}, "sites": [["Co", "2e", 0.0054, 0.25, 0.415], ["Co", "2e", 0.1971, 0.25, 0.2184], ["Co", "2e", 0.4065, 0.25, 0.0237], ["Co", "2e", 0.5936, 0.25, 0.321], ["Co", "2e", 0.7992, 0.25, 0.1093], ["Co", "2e", 0.7964, 0.25, 0.6167], ["Ni", "2e", 0.4052, 0.25, 0.518], ["Ni", "2e", 0.6077, 0.25, 0.8164], ["Ni", "2e", 0.9977, 0.25, 0.9198], ["Ir", "2e", 0.2054, 0.25, 0.7203]], "relaxed_in": "r²SCAN", "starting_structure": "a calculated one from the Alexandria database"}, "values": {"filled_shells": {"Co 3d": {"electrons_per_atom": 7.7, "centre_eV": -2.82, "lower_mark_eV": -5.0, "upper_mark_eV": -0.8}, "Ni 3d": {"electrons_per_atom": 8.8, "centre_eV": -2.4, "lower_mark_eV": -4.5, "upper_mark_eV": -0.9}, "Ir 5d": {"electrons_per_atom": 8.1, "centre_eV": -3.74, "lower_mark_eV": -5.9, "upper_mark_eV": -0.9}}, "states_at_the_fermi_level_per_eV_per_atom": 0.62, "mean_states_per_eV_per_atom_in_ranges_from_the_fermi_level": {"−1.5 to 0 eV": 1.36, "−0.3 to 0 eV": 0.72, "0 to 0.3 eV": 0.62, "0 to 1.5 eV": 1.04}, "shares_at_the_fermi_level_percent": {"Co 3d": 56, "Ni 3d": 24, "Ir 5d": 7, "the rest": 13}, "states_at_the_fermi_level_per_eV_per_atom_of_its_element": {"Co 3d": 0.58, "Ni 3d": 0.49, "Ir 5d": 0.41}}, "ground_state": {"method": "r²SCAN", "program": "our DFT code", "energy_above_hull_meV_per_atom": 10, "magnetic_order": "ferromagnetic"}, "notes_on_the_results": {"notes": ["Within 1.5 eV of the Fermi level the density of states, per eV and atom and averaged over about 0.1 eV, is highest (2.36) at the lower end of that range. Within 1.5 eV of the Fermi level it is lowest (0.50) at the upper end of that range."]}, "run_times": {"this_property": ["Our DFT code, r²SCAN single point with density of states (20 atoms, 270 k-points, 1,408-point k-mesh for the density of states, spin-polarised): 6.7 min on 16 vCPUs (Intel Xeon)."]}}